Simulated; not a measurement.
{"material": "amorphous Ga₁₆Se₈₄", "nominal_atomic_percent": {"Ga": 16.0, "Se": 84.0}, "how_its_cells_were_made": "A learned potential (a NEP) cooled 6 melts of about 100 atoms (starting temperature 1200 K) at 0.7 K/ps, under 0.3 GPa, and another, PET-MAD, annealed them. VASP, in r²SCAN+rVV10 without spin, then relaxed each glass's atoms and volume at 0 K. The melts were cooled under a load, which was chosen to bring six trial glasses near their measured densities. So fast a quench leaves more disorder than a real glass has, and the composition may really crystallise or unmix.", "cells": 5, "density": {"method": "The volume that VASP's r²SCAN+rVV10 gave after the learned potential's quench.", "known_error": "It was about 4% under the measured density in 32 chalcogenide glasses and films.", "g_per_cm3": 4.44}, "thermal_conductivity": {"method": "Calculated by the harmonic theory of Allen and Feldman, in r²SCAN+rVV10 without spin, by our plane-wave PAW DFT code. That relaxed each cell's atoms again at its volume, to 0.003 eV/Å, and found its force constants by perturbation theory, at 420 eV and Γ. They were interpolated to 4×4×4 wavevectors. The long-ranged forces of the Born charges are left out in every cell, where the filled and empty levels at that k-point, which may be a defect's, lie within 0.5 eV, and the levels there are smeared by 0.05 eV. A mode's diffusivity sums its couplings to the others by the heat flux, and we gave that sum's delta function a Gaussian's standard deviation of 0.37 meV, which is four spacings of the lower half of the modes. The modes have Bose–Einstein statistics, and the structure is frozen at every temperature. Anharmonicity, the long free paths of sound waves, any electrons' heat and a film's interfaces are left out.", "known_error": "It usually reads low, and it failed its check on changes. For about 35 chalcogenide glasses and films at room temperature, it gave a median of about 0.75 of the measured value, and 0.6 to 1.15 for eight in ten. Most bulk selenides read about 0.7, as did Ge₂Sb₂Te₅, the best-measured film, while one laboratory's films and two Te-rich glasses mostly read high. It followed the changes among bulk Ge–Ga–Se glasses, but among like tellurides it did worse than assuming none. Other temperatures are unchecked, and many such glasses soften or crystallise below 600 K.", "numerical_tests": "In tests on about ten chalcogenide cells, another k-point moved the value at 300 K by up to 4%, and the recommended 500 eV by about 1% at most. Leaving out the Born charges' forces lowered it by 2 to 6%. VASP's force constants, with our own sum, gave 7% more in one cell. Twice the atoms moved GeSe₂'s by −1 ± 3%.", "at_300_k_w_per_m_k": 0.148, "its_standard_error_over_the_cells": 0.003, "by_cell_at_300_k_w_per_m_k": {"1": 0.143, "2": 0.152, "3": 0.157, "4": 0.142, "5": 0.146}, "thermal_diffusivity_at_300_k_mm2_per_s": 0.109, "by_temperature_w_per_m_k": {"100 K": 0.134, "150 K": 0.142, "200 K": 0.145, "250 K": 0.147, "300 K": 0.148, "400 K": 0.149, "500 K": 0.149, "600 K": 0.15}}, "minimum_thermal_conductivity": {"method": "Cahill and Pohl's formula, for comparison, with the speeds of sound from Voigt's averages of VASP's r²SCAN+rVV10 elastic constants. For those a learned potential proposed how the ions follow a strain.", "known_error": "It reads high. For about 35 chalcogenides, the value at 300 K was a median 1.3 times the measured one, and 1.1 to 2.1 for eight in ten. Such cells' Young's moduli average about 14% under the measured ones, so the speeds are probably a little low.", "longitudinal_and_transverse_speeds_km_per_s": [2.22, 1.21], "at_300_k_w_per_m_k": 0.27, "at_high_temperature_w_per_m_k": 0.27}, "thermodynamics": {"method": "Our harmonic sums over the same r²SCAN+rVV10 modes of our DFT code, at constant volume.", "known_error": "They weren't checked against measurements. They leave out anharmonicity, expansion, the glass transition and the configurational entropy.", "heat_capacity_j_per_g_k": {"100 K": 0.228, "150 K": 0.269, "200 K": 0.289, "250 K": 0.3, "300 K": 0.306, "400 K": 0.313, "500 K": 0.316, "600 K": 0.318}, "vibrational_entropy_at_300_k_j_per_k_and_mole_of_atoms": 42.2, "zero_point_energy_mev_per_atom": 25.7}, "vibrations": {"method": "Our sums over the same harmonic r²SCAN+rVV10 modes and Allen–Feldman diffusivities of our DFT code, with the cells pooled. A participation ratio is 1 where all atoms share a mode's energy equally.", "known_error": "They weren't checked against measurements. In four cells of various glasses, VASP's wavenumbers agreed within about 5 cm⁻¹ (root mean square). So small a cell describes the lowest band poorly, and overstates a localised mode's participation ratio.", "columns": ["per cent of the modes", "their mean diffusivity in mm²/s", "per cent of the conductivity at 300 K", "their mean participation ratio at Γ"], "by_wavenumber_per_cm": {"0 to 20": [2.8, 0.417, 11.4, 0.37], "20 to 40": [9.4, 0.251, 22.7, 0.42], "40 to 60": [11.0, 0.197, 20.9, 0.46], "60 to 80": [11.6, 0.154, 17.1, 0.47], "80 to 100": [10.1, 0.116, 11.1, 0.43], "100 to 120": [8.5, 0.089, 7.2, 0.38], "120 to 140": [5.5, 0.043, 2.2, 0.24], "140 to 160": [1.3, 0.006, 0.1, 0.06], "160 to 180": [3.3, 0.015, 0.5, 0.12], "180 to 200": [4.2, 0.014, 0.5, 0.12], "200 to 220": [5.2, 0.023, 1.1, 0.15], "220 to 240": [6.9, 0.031, 1.9, 0.19], "240 to 260": [8.0, 0.025, 1.7, 0.17], "260 to 280": [8.6, 0.022, 1.6, 0.16], "280 to 300": [2.9, 0.008, 0.2, 0.07], "300 to 320": [0.6, 0.005, 0.0, 0.05]}}, "notes_on_the_results": {"remarks": ["One melt gave no relaxation. The relaxation stalled."]}, "run_times": ["r²SCAN+rVV10 relaxation, perturbation theory and Allen–Feldman sums in our DFT code, 5 runs (100 atoms): 3,261 to 3,955 s each on 16 vCPUs (AMD EPYC)."]}